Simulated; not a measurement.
{"formula": "Au8SnSb6", "space_group": "P-1", "property": "orbital make-up of the electronic states", "method": {"name": "r²SCAN, with Löwdin's projections of the states", "program": "our DFT code", "known_error": "In our tests on 61 crystals, our DFT code and VASP agreed within 0.05 eV on a centre and 1 point on a share nine times in ten, but another choice of orbitals often changes a share by 10 to 60% of itself, and typically moves a centre by 0.1 eV, or by 0.3 for an early metal's d and 0.7 for a metal's p."}, "notes": ["Our DFT code projects the states on free atoms' orbitals, made orthogonal by Löwdin's method, and our own script averages over energy, so counts and shares are approximate.", "A shell's centre is the mean energy of the middle 80% of its filled states, over all its element's atoms, and its marks are the means around their 10% and 90% points. Its count includes its share of the bonds, so a formally empty shell has one too.", "Energies are from the Fermi level, and states are counted down to −12 eV, or −17 for Sn 5s, Sn 5p, Sb 5s and Sb 5p. A shell may have gaps between its marks, so its centre is a mean and needn't be a level. Weight in a distant band can pull a mark far out, and the centre too.", "Densities of states are of both spins, and are converged to about 5%, except beside narrow peaks and in dips. Those at the Fermi level are averaged over about 0.1 eV, so beside a steep edge they take in its tail.", "The rest of the states lies in shells that aren't named, such as most elements' outer s, or in no orbital, as between the atoms. Most metals' empty p shells aren't projected on, so their neighbours' counts and shares take in part of that weight.", "These states are calculated without spin–orbit coupling, which would split Au 5d, Sb 5p and Sn 5p."], "caution": "The crystal's structure or ground state is in some doubt; see the notes after the results.", "values": {"filled_shells": {"Au 5d": {"electrons_per_atom": 9.7, "centre_eV": -4.72, "lower_mark_eV": -6.1, "upper_mark_eV": -3.2}, "Sn 5s": {"electrons_per_atom": 1.7, "centre_eV": -7.06, "lower_mark_eV": -10.1, "upper_mark_eV": -1.8}, "Sn 5p": {"electrons_per_atom": 2.6, "centre_eV": -3.91, "lower_mark_eV": -7.6, "upper_mark_eV": -0.6}, "Sb 5s": {"electrons_per_atom": 1.8, "centre_eV": -9.48, "lower_mark_eV": -11.4, "upper_mark_eV": -3.1}, "Sb 5p": {"electrons_per_atom": 3.4, "centre_eV": -3.44, "lower_mark_eV": -6.8, "upper_mark_eV": -0.7}}, "states_at_the_fermi_level_per_eV_per_atom": 0.31, "mean_states_per_eV_per_atom_in_ranges_from_the_fermi_level": {"−1.5 to 0 eV": 0.4, "−0.3 to 0 eV": 0.33, "0 to 0.3 eV": 0.34, "0 to 1.5 eV": 0.39}, "shares_at_the_fermi_level_percent": {"Sb 5p": 53, "Au 5d": 15, "Sn 5p": 9, "Sb 5s": 6, "Sn 5s": 2, "the rest": 15}, "states_at_the_fermi_level_per_eV_per_atom_of_its_element": {"Au 5d": 0.089, "Sn 5s": 0.078, "Sn 5p": 0.42, "Sb 5s": 0.044, "Sb 5p": 0.41}}, "structure": {"cell": {"a": 4.418, "b": 9.123, "c": 9.572, "alpha": 107.35, "beta": 94.8, "gamma": 93.99}, "sites": [["Au", "2i", 0.0929, 0.707, 0.6911], ["Au", "2i", 0.439, 0.9911, 0.7965], ["Au", "2i", 0.3866, 0.7714, 0.3325], ["Au", "2i", 0.4621, 0.2554, 0.0586], ["Sn", "1a", 0, 0, 0], ["Sb", "2i", 0.0463, 0.6631, 0.0665], ["Sb", "2i", 0.1993, 0.0906, 0.4285], ["Sb", "2i", 0.4244, 0.4781, 0.3432]], "relaxed_in": "r²SCAN", "starting_structure": "a calculated one from the Alexandria database"}, "ground_state": {"method": "r²SCAN", "program": "our DFT code", "energy_above_hull_meV_per_atom": 78, "magnetic_order": "none"}, "notes_on_the_results": {"notes": ["Within 1.5 eV of the Fermi level the density of states, per eV and atom and averaged over about 0.1 eV, is highest (0.44) at the lower end of that range. Within 1.5 eV of the Fermi level it is lowest (0.29) at +0.05 eV.", "The remaining notes are on the crystal's structure and ground state.", "The crystal's relaxation moved far from the starting structure.", "Started from a learned potential's guess instead, DFT relaxes the crystal into another form, with space group P-1 and 23.69 Å³ per atom, which is 5 meV per atom lower, and which the energy above the hull doesn't count."]}, "run_times": {"this_property": ["Our DFT code, r²SCAN single point with density of states (15 atoms, 128 k-points, 960-point k-mesh for the density of states): 4.5 min on 16 vCPUs (Intel Xeon)."]}}